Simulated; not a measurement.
{"conductor": "Ru2Al3 (Os2Al3 type)", "space_group": "I4/mmm (139)", "shape": "a free-standing (101) film with both faces ending in Al that, as cut, lies 0.58 Å above the next layer, of Al", "atoms_in_the_bare_cut's_repeat": "Al4Ru2", "nominal_thickness_nm_at_r²SCAN's_lattice": 0.36, "series": ["The (101) films of Ru2Al3 (Os2Al3 type) with both faces ending in Al that, as cut, lies 0.58 Å above the next layer, of Al"], "about": "The ballistic conductance counts the channels that are open along the current, with the atoms at rest. It's the most that this perfect periodic structure could pass, with ideal contacts, and isn't a resistivity: a real line conducts far less once it's longer than a mean free path, and roughness can scatter its surface's states most.", "method": "Plane-wave PAW DFT in VASP, in r²SCAN, PBEsol, RPBE and PBEsol+SOC, at 450 eV, with the datasets Al and Ru_pv, about 15 Å of vacuum and no dipole correction. The structure is r²SCAN's, and in PBEsol and RPBE it's scaled evenly to that method's own bulk volume, without being relaxed again. PBEsol+SOC adds spin–orbit coupling to PBEsol's converged potential, without further self-consistency. The self-consistent run, which gives the work function, has a Gaussian smearing of 0.06 eV, and k-points that span 60 Å or more. In its fixed potential we took the bands and their slopes at 321 k-points in r²SCAN, on a mesh that is 2 times as fine near the Fermi level. Our own script then continued each level linearly across its cell of that mesh, found the chemical potential at 300 K, and averaged the number of open channels over the electrons' energies. The bulk's values are calculated likewise, along the same direction. The nominal thickness is that of a layer that holds the conductor's atoms at the bulk's mean volume for an atom. The excess energy is at 0 K, over as much of the bulk crystal as its atoms make, with the rest as Al metal. That is a lower bound, as the conductor may form a richer compound before it can stand beside that element. 1 fΩ m² is 10⁻¹⁵ Ω m², and one quantum is 77.5 µS.", "structure_found_by": "It's a flat cut through the crystal. It keeps r²SCAN's bulk lattice along its plane, in the shortest repeat. PBEsol relaxed all its atoms, both as cut and from a shaken start with no symmetry. The shaken one ended no lower, to within 4 meV, so r²SCAN then relaxed the other. Longer repeats and other packings weren't searched, so it needn't be the lowest form, and a real film might reconstruct or break up. r²SCAN's relaxation has 0.1 eV of smearing, and k-points that span 40 Å or more. With those it also tried a start with parallel moments and one with mixed signs. No moment of 0.1 μB stayed that lowers the cell by 3 meV, so the final runs start with no spin.", "tests": "Our sums gave free electrons' exact conductance within 1% in one, two and three dimensions, but they can miscount at a node or a small gap, usually upwards, unless the mesh there is very fine. Several metals' bulk conductances are within about 1% of those that a second code, our DFT code, gave by another method, and CoSi's and CuAl2's within 3%. A finer mesh moved most tested bulks' by at most about 1%. In seven films, of Cu, Ru, Mo, NiAl, MoP, CoSi and NbAs, a cutoff of 600 eV, 5 Å more vacuum, denser k-points or a finer mesh for the bands moved r²SCAN's conductance by at most 1.1%, its excess energy by 0.4% and its work function by 0.03 eV (0.7%). ", "lab_check": "The conductance hasn't been checked against measurements. The work functions missed our check, on 24 clean faces of ten elements, in films of 1.5 nm or more, against Derry, Kern and Worth's recommended values (as arXiv:1902.07811 quotes them). On average r²SCAN's were 0.28 eV (5.9%) off, PBEsol's 0.20 eV (4.2%) and RPBE's 0.41 eV (8.7%), mostly too low, where our mark was 5%. Their changes between faces were 38 to 43% off, against a mark of 35%, though about 89% had the right sign.", "doubts": ["Some of these results are doubtful; see the notes after them."], "results": {"r²SCAN": {"ballistic_conductance_along": {"[010]": {"in_quanta_of_2e2_over_h_per_nm_of_width": 2.91, "per_area_of_the_cross_section_per_fOhm_m2": 0.625, "the_bulk's_per_fOhm_m2": 0.488, "over_the_bulk's": 1.28, "quanta_with_the_chemical_potential_shifted_by_eV": {"-0.2": 3.5, "-0.1": 3.29, "+0.1": 2.74, "+0.2": 2.69}, "conductivity_over_the_bulk's_if_all_states_had_one_lifetime": 0.852}, "[1-1-1]": {"in_quanta_of_2e2_over_h_per_nm_of_width": 1.52, "per_area_of_the_cross_section_per_fOhm_m2": 0.327, "the_bulk's_per_fOhm_m2": 0.327, "over_the_bulk's": 1.0, "quanta_with_the_chemical_potential_shifted_by_eV": {"-0.2": 2.15, "-0.1": 1.84, "+0.1": 1.43, "+0.2": 1.54}, "conductivity_over_the_bulk's_if_all_states_had_one_lifetime": 0.669}}, "density_of_states_at_the_chemical_potential_per_eV_and_atom_of_the_conductor": 0.345, "the_bulk's_density_of_states": 0.234, "work_function_eV": 3.76, "excess_energy_eV_per_atom": 0.82, "excess_energy_per_nominal_surface_J_m2": 1.75}, "PBEsol": {"lengths_scaled_by": 0.9988, "ballistic_conductance_along": {"[010]": {"in_quanta_of_2e2_over_h_per_nm_of_width": 2.99, "per_area_of_the_cross_section_per_fOhm_m2": 0.644, "the_bulk's_per_fOhm_m2": 0.493, "over_the_bulk's": 1.31, "quanta_with_the_chemical_potential_shifted_by_eV": {"-0.2": 3.53, "-0.1": 3.34, "+0.1": 2.75, "+0.2": 2.64}, "conductivity_over_the_bulk's_if_all_states_had_one_lifetime": 0.85}, "[1-1-1]": {"in_quanta_of_2e2_over_h_per_nm_of_width": 1.66, "per_area_of_the_cross_section_per_fOhm_m2": 0.358, "the_bulk's_per_fOhm_m2": 0.331, "over_the_bulk's": 1.08, "quanta_with_the_chemical_potential_shifted_by_eV": {"-0.2": 2.47, "-0.1": 1.98, "+0.1": 1.51, "+0.2": 1.68}, "conductivity_over_the_bulk's_if_all_states_had_one_lifetime": 0.742}}, "density_of_states_at_the_chemical_potential_per_eV_and_atom_of_the_conductor": 0.388, "the_bulk's_density_of_states": 0.255, "work_function_eV": 3.77, "excess_energy_eV_per_atom": 0.833, "excess_energy_per_nominal_surface_J_m2": 1.79}, "RPBE": {"lengths_scaled_by": 1.0128, "ballistic_conductance_along": {"[010]": {"in_quanta_of_2e2_over_h_per_nm_of_width": 2.88, "per_area_of_the_cross_section_per_fOhm_m2": 0.61, "the_bulk's_per_fOhm_m2": 0.478, "over_the_bulk's": 1.28, "quanta_with_the_chemical_potential_shifted_by_eV": {"-0.2": 3.47, "-0.1": 3.25, "+0.1": 2.7, "+0.2": 2.59}, "conductivity_over_the_bulk's_if_all_states_had_one_lifetime": 0.851}, "[1-1-1]": {"in_quanta_of_2e2_over_h_per_nm_of_width": 1.58, "per_area_of_the_cross_section_per_fOhm_m2": 0.334, "the_bulk's_per_fOhm_m2": 0.322, "over_the_bulk's": 1.04, "quanta_with_the_chemical_potential_shifted_by_eV": {"-0.2": 2.42, "-0.1": 1.92, "+0.1": 1.5, "+0.2": 1.68}, "conductivity_over_the_bulk's_if_all_states_had_one_lifetime": 0.721}}, "density_of_states_at_the_chemical_potential_per_eV_and_atom_of_the_conductor": 0.39, "the_bulk's_density_of_states": 0.265, "work_function_eV": 3.66, "excess_energy_eV_per_atom": 0.711, "excess_energy_per_nominal_surface_J_m2": 1.48}, "PBEsol+SOC": {"lengths_scaled_by": 0.9988, "ballistic_conductance_along": {"[010]": {"in_quanta_of_2e2_over_h_per_nm_of_width": 2.98, "per_area_of_the_cross_section_per_fOhm_m2": 0.641, "the_bulk's_per_fOhm_m2": 0.491, "over_the_bulk's": 1.3, "quanta_with_the_chemical_potential_shifted_by_eV": {"-0.2": 3.52, "-0.1": 3.33, "+0.1": 2.74, "+0.2": 2.63}, "conductivity_over_the_bulk's_if_all_states_had_one_lifetime": 0.871}, "[1-1-1]": {"in_quanta_of_2e2_over_h_per_nm_of_width": 1.65, "per_area_of_the_cross_section_per_fOhm_m2": 0.354, "the_bulk's_per_fOhm_m2": 0.318, "over_the_bulk's": 1.11, "quanta_with_the_chemical_potential_shifted_by_eV": {"-0.2": 2.45, "-0.1": 1.97, "+0.1": 1.51, "+0.2": 1.68}, "conductivity_over_the_bulk's_if_all_states_had_one_lifetime": 0.78}}, "density_of_states_at_the_chemical_potential_per_eV_and_atom_of_the_conductor": 0.388, "the_bulk's_density_of_states": 0.257}}, "agreement_on_the_conductance_per_area": {"[010]": {"range_across_methods_as_percent_of_their_mean": 5, "it_is": "above the bulk's in every method"}, "[1-1-1]": {"range_across_methods_as_percent_of_their_mean": 9, "it_is": "within 3% of the bulk's in at least one method"}}, "inside_the_film": {"about": "In r²SCAN. The shares of the conductance along [010] weigh each state by its projections on the atoms' spheres, which favour d orbitals.", "layers": 6, "spacings_of_the_top_layers_in_the_bulk_and_here_A": [[0.583, 0.247], [0.602, 1.256], [0.636, -0.54]], "percent_of_the_conductance_by_layer_from_the_top": [["Al", 3.8], ["Al", 4.4], ["Ru", 41.9], ["Ru", 41.9], ["Al", 4.4], ["Al", 3.8]]}, "structure_in_r²SCAN": {"repeat_A": [[3.076, 0.0, 0.0], [1.538, 7.303, 0.0]], "currents'_directions": {"[010]": [1.0, 0.0, 0.0], "[1-1-1]": [0.206, 0.979, 0.0]}, "atoms_A": [["Al", 3.076, 0.078, 7.766], ["Al", 3.076, 3.701, 8.014], ["Ru", 3.076, 6.081, 9.27], ["Ru", 1.538, 1.869, 8.73], ["Al", 1.538, 4.249, 9.986], ["Al", 0.0, 0.57, 10.234]]}, "notes_on_the_results": {"doubts": ["An atom moved by 0.6 Å from the ideal cut, so this has partly rebuilt itself, and may no longer have the named faces or the crystal's packing."]}, "run_times": ["r²SCAN relaxation of a bulk crystal, in VASP, 4 runs (1 to 5 atoms): 12 to 888 s each on 16 vCPUs (AMD EPYC, Intel Xeon).", "r²SCAN bands of a bulk crystal, in VASP (5 atoms): 6,323 s on 32 vCPUs (AMD EPYC).", "PBEsol relaxation of a bulk crystal, in VASP, 4 runs (1 to 5 atoms): 6 to 304 s each on 16 vCPUs (AMD EPYC, Intel Xeon).", "PBEsol bands of a bulk crystal, in VASP (5 atoms): 2,374 s on 32 vCPUs (AMD EPYC).", "RPBE relaxation of a bulk crystal, in VASP, 4 runs (1 to 5 atoms): 6 to 398 s each on 16 vCPUs (AMD EPYC).", "RPBE bands of a bulk crystal, in VASP (5 atoms): 2,535 s on 32 vCPUs (AMD EPYC).", "PBEsol bands with spin–orbit coupling of a bulk crystal, in VASP (5 atoms): 25,404 s on 32 vCPUs (AMD EPYC).", "PBEsol relaxation of a film, in VASP, 2 runs (6 atoms): 560 to 1,148 s each on 16 vCPUs (AMD EPYC, Intel Xeon).", "r²SCAN relaxation of a film, in VASP (6 atoms): 305 s on 16 vCPUs (AMD EPYC).", "r²SCAN single point of a film, in VASP, 2 runs (6 atoms): 251 to 697 s each on 16 vCPUs (AMD EPYC).", "r²SCAN bands of a film, in VASP (6 atoms): 1,352 s on 16 vCPUs (Intel Xeon).", "r²SCAN single point of a bulk crystal, in VASP, 2 runs (1 to 5 atoms): 20 to 2,534 s each on 16 vCPUs (AMD EPYC, Intel Xeon).", "PBEsol bands of a film, in VASP (6 atoms): 723 s on 16 vCPUs (Intel Xeon).", "PBEsol single point of a bulk crystal, in VASP, 2 runs (1 to 5 atoms): 5 to 962 s each on 16 vCPUs (AMD EPYC, Intel Xeon).", "RPBE bands of a film, in VASP (6 atoms): 605 s on 16 vCPUs (AMD EPYC).", "RPBE single point of a bulk crystal, in VASP, 2 runs (1 to 5 atoms): 37 to 2,074 s each on 16 vCPUs (AMD EPYC, Intel Xeon).", "PBEsol bands with spin–orbit coupling of a film, in VASP (6 atoms): 2,890 s on 16 vCPUs (AMD EPYC)."]}